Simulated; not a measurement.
{"material": "amorphous Ba₀.₇Ta₀.₃O₁.₄₅ on 4H-SiC", "family": "amorphous insulators on GaN and silicon carbide", "design": {"channel": "4H-SiC", "host": "Ba", "guest": "Ta", "share": 0.3, "nitrogen": 0}, "what": "one periodic stack of amorphous Ba₀.₇Ta₀.₃O₁.₄₅ and 4H-SiC(0001), with two interfaces", "formula": "Ba24Ta10C120H24O61Si120", "method": "Quenched from the melt with the learned potential PET-MAD, and partly relaxed in r²SCAN with the channel's inner planes held. The barriers use this stack's line-up, HSE06 edges for the channel, and dielectric-dependent PBE0 edges for the vibrating glass. The channel is two mirrored halves, whose backs are capped with hydrogen and face each other across a gap.", "check_against_measurements": {"summary": "Barriers for holes were compared with 18 photoemission values from three groups, mostly of simple oxides on GaN. A change of insulator within one group's values was 0.63 eV off, against 1.03 eV for predicting no change, but among the metal oxides alone it was hardly better than predicting no change. Barriers for electrons failed the same check (1.6 eV off, no better than no change), and oxynitrides, the interface's own dipole and the other properties are unchecked.", "properties": {"barrier for holes": {"bar": "missed, with an error in a change of 0.63 eV, where 0.5 was allowed and predicting no change gives 1.03", "least_change_taken_as_resolved": "0.65 eV"}}, "failed": {"barrier for electrons": "an error in a change of 1.63 eV, against a bar of 0.50 and 1.60 for predicting no change"}}, "known_limit": "Against 12 measured cases on GaN and SiC, ten of this method's conduction edges were within about 0.8 eV, as often high as low. MgO's was about 3 eV too low, and that of an oxide of Al and Ti 1.5 eV too high. So a change in the barrier for electrons between insulators was no better than predicting none.", "caveats": ["By our own rule, a cell is partly crystallised if its cations' strongest Bragg peak is over half a perfect crystal's. Glassy ones have 0.15 to 0.4 of it, and some lie between.", "The hybrid's gaps of these glasses can miss those of real films by about 2 eV either way. Silica's is 9.9 eV against a measured 8.9 (Afanas'ev and Stesmans, 2000), and MgO's barriers on GaN are 2.3 eV for holes and 0.1 for electrons, against a measured 1.2 and 2.8 (Supardan and colleagues, 2019)."], "quench_ps": 13.8, "partly_crystallised": false, "strongest_bragg_peak_of_the_cations": 0.318, "barriers_ev": {"electrons": 0.418, "holes": 1.555}, "r2scan_gap_at_one_k_point_ev": 1.311, "largest_force_left_ev_angstrom": 0.31, "structure_from_learned_potential": {"lattice_angstrom": [[9.228, 5.328, 0.0], [-9.228, 5.328, 0.0], [0.0, 0.0, 48.662]], "sites_fractional": [["Si", 0.9967, 0.4988, 0.5648], ["Si", 0.1709, 0.8357, 0.5656], ["Si", 0.0029, 0.9997, 0.5635], ["Si", 0.1543, 0.3235, 0.5642], ["Si", 0.3292, 0.6605, 0.5669], ["Si", 0.3321, 0.1732, 0.5641], ["Si", 0.5025, 0.5006, 0.5636], ["Si", 0.6675, 0.8318, 0.564], ["Si", 0.5016, 0.9994, 0.5656], ["Si", 0.6653, 0.3389, 0.5631], ["Si", 0.8358, 0.669, 0.5642], ["Si", 0.8346, 0.1676, 0.5536], ["C", 0.1663, 0.6655, 0.5519], ["C", 0.337, 0.0039, 0.5518], ["C", 0.1636, 0.1648, 0.5499], ["C", 0.3295, 0.4946, 0.5523], ["C", 0.4987, 0.831, 0.5522], ["C", 0.5002, 0.335, 0.5497], ["C", 0.6686, 0.6679, 0.5503], ["C", 0.834, 0.9991, 0.55], ["C", 0.6662, 0.1685, 0.551], ["C", 0.8331, 0.5022, 0.5505], ["C", 0.0022, 0.8334, 0.5509], ["C", 0.9988, 0.3361, 0.5487], ["Si", 0.1669, 0.6668, 0.5127], ["Si", 0.3335, 0.0001, 0.5125], ["Si", 0.1666, 0.1662, 0.5116], ["Si", 0.3327, 0.4991, 0.5126], ["Si", 0.4983, 0.8318, 0.5126], ["Si", 0.4998, 0.334, 0.5114], ["Si", 0.6667, 0.6665, 0.5117], ["Si", 0.8336, 0.9987, 0.5106], ["Si", 0.6651, 0.167, 0.5109], ["Si", 0.8335, 0.5013, 0.5118], ["Si", 0.001, 0.8331, 0.512], ["Si", 0.0012, 0.3353, 0.5103], ["C", 0.1667, 0.5, 0.4986], ["C", 0.3333, 0.8333, 0.4986], ["C", 0.1667, 1.0, 0.4986], ["C", 0.3333, 0.3333, 0.4986], ["C", 0.5, 0.6667, 0.4986], ["C", 0.5, 0.1667, 0.4986], ["C", 0.6667, 0.5, 0.4986], ["C", 0.8333, 0.8333, 0.4986], ["C", 0.6667, 1.0, 0.4986], ["C", 0.8333, 0.3333, 0.4986], ["C", 0.0, 0.6667, 0.4986], ["C", 0.0, 0.1667, 0.4986], ["Si", 0.1667, 0.5, 0.4597], ["Si", 0.3333, 0.8333, 0.4597], ["Si", 0.1667, 1.0, 0.4597], ["Si", 0.3333, 0.3333, 0.4597], ["Si", 0.5, 0.6667, 0.4597], ["Si", 0.5, 0.1667, 0.4597], ["Si", 0.6667, 0.5, 0.4597], ["Si", 0.8333, 0.8333, 0.4597], ["Si", 0.6667, 1.0, 0.4597], ["Si", 0.8333, 0.3333, 0.4597], ["Si", 0.0, 0.6667, 0.4597], ["Si", 0.0, 0.1667, 0.4597], ["C", 0.1667, 0.6667, 0.4467], ["C", 0.3333, 0.0, 0.4467], ["C", 0.1667, 0.1667, 0.4467], ["C", 0.3333, 0.5, 0.4467], ["C", 0.5, 0.8333, 0.4467], ["C", 0.5, 0.3333, 0.4467], ["C", 0.6667, 0.6667, 0.4467], ["C", 0.8333, 0.0, 0.4467], ["C", 0.6667, 0.1667, 0.4467], ["C", 0.8333, 0.5, 0.4467], ["C", 0.0, 0.8333, 0.4467], ["C", 0.0, 0.3333, 0.4467], ["Si", 0.1667, 0.6667, 0.4079], ["Si", 0.3333, 0.0, 0.4079], ["Si", 0.1667, 0.1667, 0.4079], ["Si", 0.3333, 0.5, 0.4079], ["Si", 0.5, 0.8333, 0.4079], ["Si", 0.5, 0.3333, 0.4079], ["Si", 0.6667, 0.6667, 0.4079], ["Si", 0.8333, 0.0, 0.4079], ["Si", 0.6667, 0.1667, 0.4079], ["Si", 0.8333, 0.5, 0.4079], ["Si", 0.0, 0.8333, 0.4079], ["Si", 0.0, 0.3333, 0.4079], ["C", 1.0, 0.5, 0.3951], ["C", 0.1667, 0.8333, 0.3951], ["C", 0.0, 0.0, 0.3951], ["C", 0.1667, 0.3333, 0.3951], ["C", 0.3333, 0.6667, 0.3951], ["C", 0.3333, 0.1667, 0.3951], ["C", 0.5, 0.5, 0.3951], ["C", 0.6667, 0.8333, 0.3951], ["C", 0.5, 1.0, 0.3951], ["C", 0.6667, 0.3333, 0.3951], ["C", 0.8333, 0.6667, 0.3951], ["C", 0.8333, 0.1667, 0.3951], ["Si", 1.0, 0.5, 0.3562], ["Si", 0.1667, 0.8333, 0.3562], ["Si", 0.0, 0.0, 0.3562], ["Si", 0.1667, 0.3333, 0.3562], ["Si", 0.3333, 0.6667, 0.3562], ["Si", 0.3333, 0.1667, 0.3562], ["Si", 0.5, 0.5, 0.3562], ["Si", 0.6667, 0.8333, 0.3562], ["Si", 0.5, 1.0, 0.3562], ["Si", 0.6667, 0.3333, 0.3562], ["Si", 0.8333, 0.6667, 0.3562], ["Si", 0.8333, 0.1667, 0.3562], ["C", 0.1667, 0.6667, 0.3432], ["C", 0.3333, 0.0, 0.3432], ["C", 0.1667, 0.1667, 0.3432], ["C", 0.3333, 0.5, 0.3432], ["C", 0.5, 0.8333, 0.3432], ["C", 0.5, 0.3333, 0.3432], ["C", 0.6667, 0.6667, 0.3432], ["C", 0.8333, 0.0, 0.3432], ["C", 0.6667, 0.1667, 0.3432], ["C", 0.8333, 0.5, 0.3432], ["C", 0.0, 0.8333, 0.3432], ["C", 0.0, 0.3333, 0.3432], ["H", 0.1667, 0.6667, 0.3212], ["H", 0.3333, 0.0, 0.3212], ["H", 0.1667, 0.1667, 0.3212], ["H", 0.3333, 0.5, 0.3212], ["H", 0.5, 0.8333, 0.3212], ["H", 0.5, 0.3333, 0.3212], ["H", 0.6667, 0.6667, 0.3212], ["H", 0.8333, 0.0, 0.3212], ["H", 0.6667, 0.1667, 0.3212], ["H", 0.8333, 0.5, 0.3212], ["H", 0.0, 0.8333, 0.3212], ["H", 0.0, 0.3333, 0.3212], ["Si", 0.0022, 0.5021, 0.9984], ["Si", 0.1658, 0.8376, 0.9985], ["Si", 0.9965, 0.9983, 0.0], ["Si", 0.1626, 0.3308, 0.9994], ["Si", 0.3328, 0.6713, 0.0085], ["Si", 0.3318, 0.1673, 0.0096], ["Si", 0.4997, 0.5067, 0.9982], ["Si", 0.6639, 0.837, 0.9985], ["Si", 0.4989, 0.0074, 0.998], ["Si", 0.6688, 0.3349, 0.9984], ["Si", 0.8328, 0.6683, 0.9973], ["Si", 0.835, 0.1684, 0.9983], ["C", 0.1655, 0.6709, 0.0131], ["C", 0.3322, 0.0005, 0.0138], ["C", 0.164, 0.1671, 0.0139], ["C", 0.3306, 0.5007, 0.0126], ["C", 0.499, 0.8393, 0.0132], ["C", 0.4998, 0.3373, 0.0123], ["C", 0.6657, 0.6691, 0.0119], ["C", 0.8319, 0.0014, 0.0127], ["C", 0.6678, 0.1684, 0.012], ["C", 0.8343, 0.5021, 0.0118], ["C", 0.999, 0.8337, 0.0125], ["C", 0.0002, 0.3348, 0.0126], ["Si", 0.165, 0.6671, 0.0523], ["Si", 0.3331, 0.9991, 0.0526], ["Si", 0.1647, 0.1662, 0.0528], ["Si", 0.3329, 0.4996, 0.0522], ["Si", 0.5013, 0.8356, 0.0523], ["Si", 0.5019, 0.3354, 0.0521], ["Si", 0.6674, 0.6675, 0.0508], ["Si", 0.8328, 0.9998, 0.0512], ["Si", 0.6679, 0.1673, 0.0509], ["Si", 0.8336, 0.5001, 0.0507], ["Si", 0.9989, 0.8327, 0.0511], ["Si", 0.9991, 0.3333, 0.0512], ["C", 0.1667, 0.5, 0.0646], ["C", 0.3333, 0.8333, 0.0646], ["C", 0.1667, 1.0, 0.0646], ["C", 0.3333, 0.3333, 0.0646], ["C", 0.5, 0.6667, 0.0646], ["C", 0.5, 0.1667, 0.0646], ["C", 0.6667, 0.5, 0.0646], ["C", 0.8333, 0.8333, 0.0646], ["C", 0.6667, 1.0, 0.0646], ["C", 0.8333, 0.3333, 0.0646], ["C", 0.0, 0.6667, 0.0646], ["C", 0.0, 0.1667, 0.0646], ["Si", 0.1667, 0.5, 0.1035], ["Si", 0.3333, 0.8333, 0.1035], ["Si", 0.1667, 1.0, 0.1035], ["Si", 0.3333, 0.3333, 0.1035], ["Si", 0.5, 0.6667, 0.1035], ["Si", 0.5, 0.1667, 0.1035], ["Si", 0.6667, 0.5, 0.1035], ["Si", 0.8333, 0.8333, 0.1035], ["Si", 0.6667, 1.0, 0.1035], ["Si", 0.8333, 0.3333, 0.1035], ["Si", 0.0, 0.6667, 0.1035], ["Si", 0.0, 0.1667, 0.1035], ["C", 0.1667, 0.6667, 0.1164], ["C", 0.3333, 0.0, 0.1164], ["C", 0.1667, 0.1667, 0.1164], ["C", 0.3333, 0.5, 0.1164], ["C", 0.5, 0.8333, 0.1164], ["C", 0.5, 0.3333, 0.1164], ["C", 0.6667, 0.6667, 0.1164], ["C", 0.8333, 0.0, 0.1164], ["C", 0.6667, 0.1667, 0.1164], ["C", 0.8333, 0.5, 0.1164], ["C", 0.0, 0.8333, 0.1164], ["C", 0.0, 0.3333, 0.1164], ["Si", 0.1667, 0.6667, 0.1552], ["Si", 0.3333, 0.0, 0.1552], ["Si", 0.1667, 0.1667, 0.1552], ["Si", 0.3333, 0.5, 0.1552], ["Si", 0.5, 0.8333, 0.1552], ["Si", 0.5, 0.3333, 0.1552], ["Si", 0.6667, 0.6667, 0.1552], ["Si", 0.8333, 0.0, 0.1552], ["Si", 0.6667, 0.1667, 0.1552], ["Si", 0.8333, 0.5, 0.1552], ["Si", 0.0, 0.8333, 0.1552], ["Si", 0.0, 0.3333, 0.1552], ["C", 1.0, 0.5, 0.1681], ["C", 0.1667, 0.8333, 0.1681], ["C", 0.0, 0.0, 0.1681], ["C", 0.1667, 0.3333, 0.1681], ["C", 0.3333, 0.6667, 0.1681], ["C", 0.3333, 0.1667, 0.1681], ["C", 0.5, 0.5, 0.1681], ["C", 0.6667, 0.8333, 0.1681], ["C", 0.5, 1.0, 0.1681], ["C", 0.6667, 0.3333, 0.1681], ["C", 0.8333, 0.6667, 0.1681], ["C", 0.8333, 0.1667, 0.1681], ["Si", 1.0, 0.5, 0.207], ["Si", 0.1667, 0.8333, 0.207], ["Si", 0.0, 0.0, 0.207], ["Si", 0.1667, 0.3333, 0.207], ["Si", 0.3333, 0.6667, 0.207], ["Si", 0.3333, 0.1667, 0.207], ["Si", 0.5, 0.5, 0.207], ["Si", 0.6667, 0.8333, 0.207], ["Si", 0.5, 1.0, 0.207], ["Si", 0.6667, 0.3333, 0.207], ["Si", 0.8333, 0.6667, 0.207], ["Si", 0.8333, 0.1667, 0.207], ["C", 0.1667, 0.6667, 0.2199], ["C", 0.3333, 0.0, 0.2199], ["C", 0.1667, 0.1667, 0.2199], ["C", 0.3333, 0.5, 0.2199], ["C", 0.5, 0.8333, 0.2199], ["C", 0.5, 0.3333, 0.2199], ["C", 0.6667, 0.6667, 0.2199], ["C", 0.8333, 0.0, 0.2199], ["C", 0.6667, 0.1667, 0.2199], ["C", 0.8333, 0.5, 0.2199], ["C", 0.0, 0.8333, 0.2199], ["C", 0.0, 0.3333, 0.2199], ["H", 0.1667, 0.6667, 0.2419], ["H", 0.3333, 0.0, 0.2419], ["H", 0.1667, 0.1667, 0.2419], ["H", 0.3333, 0.5, 0.2419], ["H", 0.5, 0.8333, 0.2419], ["H", 0.5, 0.3333, 0.2419], ["H", 0.6667, 0.6667, 0.2419], ["H", 0.8333, 0.0, 0.2419], ["H", 0.6667, 0.1667, 0.2419], ["H", 0.8333, 0.5, 0.2419], ["H", 0.0, 0.8333, 0.2419], ["H", 0.0, 0.3333, 0.2419], ["O", 0.1052, 0.2948, 0.5959], ["Ta", 0.3563, 0.06, 0.7743], ["Ba", 0.1756, 0.056, 0.7051], ["O", 0.7055, 0.1926, 0.7357], ["O", 0.8383, 0.7066, 0.8062], ["O", 0.5639, 0.0767, 0.6656], ["O", 0.1569, 0.6407, 0.7501], ["O", 0.8528, 0.1738, 0.9649], ["O", 0.6664, 0.0266, 0.8609], ["Ba", 0.4012, 0.2477, 0.9423], ["O", 0.2454, 0.5774, 0.8164], ["O", 0.1769, 0.8451, 0.9661], ["Ta", 0.9985, 0.1574, 0.9381], ["Ta", 0.0713, 0.677, 0.7203], ["Ba", 0.5071, 0.9261, 0.7069], ["Ba", 0.066, 0.6518, 0.8], ["O", 0.4066, 0.329, 0.8534], ["Ba", 0.1687, 0.2754, 0.8757], ["O", 0.6893, 0.8982, 0.8097], ["O", 0.9794, 0.1473, 0.8348], ["O", 0.3698, 0.9489, 0.7475], ["O", 0.0079, 0.0148, 0.9671], ["O", 0.803, 0.9665, 0.6457], ["Ta", 0.7578, 0.2515, 0.7721], ["O", 0.9983, 0.8664, 0.6501], ["Ba", 0.8353, 0.4148, 0.9286], ["O", 0.5244, 0.5054, 0.5971], ["O", 0.8358, 0.6713, 0.5985], ["Ba", 0.6716, 0.5458, 0.7562], ["O", 0.9159, 0.2167, 0.7731], ["Ba", 0.2958, 0.3964, 0.6287], ["O", 0.522, 0.5332, 0.8003], ["Ba", 0.3572, 0.0573, 0.6312], ["O", 0.033, 0.3219, 0.9167], ["O", 0.7316, 0.1965, 0.8129], ["Ba", 0.0119, 0.2983, 0.7215], ["O", 0.9515, 0.7482, 0.7327], ["Ba", 0.437, 0.7295, 0.773], ["O", 0.957, 0.0417, 0.7172], ["Ba", 0.8024, 0.2189, 0.6209], ["Ba", 0.7776, 0.7981, 0.6942], ["O", 0.8453, 0.4472, 0.7718], ["Ba", 0.2188, 0.35, 0.7984], ["O", 0.4313, 0.7559, 0.9053], ["O", 0.4801, 0.5007, 0.9656], ["Ba", 0.0247, 0.847, 0.9299], ["O", 0.545, 0.2184, 0.7807], ["O", 0.3293, 0.6505, 0.6003], ["Ba", 0.5203, 0.8182, 0.6342], ["Ta", 0.3969, 0.497, 0.7063], ["O", 0.2462, 0.3372, 0.689], ["O", 0.5269, 0.0152, 0.5988], ["O", 0.6928, 0.8414, 0.5969], ["O", 0.6213, 0.6473, 0.8588], ["O", 0.3038, 0.9504, 0.8063], ["O", 0.6477, 0.7716, 0.7425], ["Ba", 0.5058, 0.158, 0.8414], ["O", 0.2208, 0.1135, 0.7645], ["O", 0.9884, 0.9871, 0.5969], ["Ta", 0.6705, 0.5909, 0.8259], ["O", 0.1794, 0.8433, 0.5986], ["Ba", 0.6053, 0.003, 0.9235], ["O", 0.6561, 0.3329, 0.9658], ["O", 0.4839, 0.0164, 0.966], ["O", 0.6413, 0.8435, 0.9665], ["O", 0.4361, 0.4477, 0.9052], ["O", 0.6625, 0.3446, 0.5967], ["O", 0.6991, 0.6708, 0.6418], ["O", 0.1646, 0.3131, 0.9665], ["O", 0.9798, 0.4756, 0.5974], ["Ta", 0.5648, 0.4312, 0.8811], ["O", 0.3281, 0.1985, 0.5965], ["Ba", 0.6477, 0.6978, 0.9275], ["O", 0.9616, 0.5031, 0.7017], ["Ba", 0.2667, 0.5652, 0.9388], ["O", 0.2056, 0.8142, 0.6961], ["O", 0.3247, 0.4837, 0.7417], ["O", 0.6886, 0.4432, 0.8424], ["Ba", 0.4445, 0.7408, 0.855], ["Ba", 0.0611, 0.6587, 0.6358], ["O", 0.8507, 0.0015, 0.9198], ["Ta", 0.78, 0.0673, 0.8299], ["O", 0.7449, 0.5574, 0.8996], ["Ba", 0.6749, 0.3288, 0.6877], ["O", 0.0266, 0.5146, 0.9659], ["O", 0.4458, 0.666, 0.6865], ["O", 0.8003, 0.4606, 0.6442], ["O", 0.5106, 0.3607, 0.6469], ["Ba", 0.8911, 0.9428, 0.7669], ["O", 0.1458, 0.1336, 0.9192], ["Ta", 0.8612, 0.8581, 0.6249], ["Ta", 0.6614, 0.4876, 0.6245], ["O", 0.5585, 0.4745, 0.7086], ["O", 0.8355, 0.6746, 0.9643], ["O", 0.5541, 0.2604, 0.8953]]}, "structure_after_r2scan": {"lattice_angstrom": [[9.228, 5.328, 0.0], [-9.228, 5.328, 0.0], [0.0, 0.0, 48.662]], "sites_fractional": [["Si", 0.9977, 0.4979, 0.5638], ["Si", 0.1721, 0.8353, 0.5649], ["Si", 0.0044, 0.9989, 0.563], ["Si", 0.1554, 0.3228, 0.564], ["Si", 0.3305, 0.6603, 0.5667], ["Si", 0.3333, 0.1727, 0.5637], ["Si", 0.505, 0.4999, 0.5637], ["Si", 0.6695, 0.8308, 0.5638], ["Si", 0.5044, 0.9985, 0.565], ["Si", 0.667, 0.3375, 0.5626], ["Si", 0.8374, 0.668, 0.5636], ["Si", 0.836, 0.1666, 0.5531], ["C", 0.1677, 0.6652, 0.5516], ["C", 0.3387, 0.0037, 0.5517], ["C", 0.1648, 0.1644, 0.5497], ["C", 0.3313, 0.4944, 0.5526], ["C", 0.5002, 0.8297, 0.552], ["C", 0.5015, 0.3342, 0.5496], ["C", 0.6698, 0.667, 0.5502], ["C", 0.8353, 0.9984, 0.5499], ["C", 0.6678, 0.1678, 0.5505], ["C", 0.834, 0.5012, 0.5501], ["C", 0.0033, 0.8329, 0.5506], ["C", 0.0001, 0.335, 0.5484], ["Si", 0.167, 0.6667, 0.5126], ["Si", 0.334, 0.0002, 0.5125], ["Si", 0.1668, 0.1661, 0.5115], ["Si", 0.333, 0.4987, 0.5128], ["Si", 0.4985, 0.8313, 0.5126], ["Si", 0.5001, 0.334, 0.5115], ["Si", 0.6666, 0.6661, 0.5117], ["Si", 0.8337, 0.9986, 0.5104], ["Si", 0.6656, 0.167, 0.5106], ["Si", 0.8335, 0.5013, 0.5116], ["Si", 0.0012, 0.833, 0.5119], ["Si", 0.0012, 0.3349, 0.5101], ["C", 0.1667, 0.5, 0.4986], ["C", 0.3333, 0.8333, 0.4986], ["C", 0.1667, 1.0, 0.4986], ["C", 0.3333, 0.3333, 0.4986], ["C", 0.5, 0.6667, 0.4986], ["C", 0.5, 0.1667, 0.4986], ["C", 0.6667, 0.5, 0.4986], ["C", 0.8333, 0.8333, 0.4986], ["C", 0.6667, 1.0, 0.4986], ["C", 0.8333, 0.3333, 0.4986], ["C", 0.0, 0.6667, 0.4986], ["C", 0.0, 0.1667, 0.4986], ["Si", 0.1667, 0.5, 0.4597], ["Si", 0.3333, 0.8333, 0.4597], ["Si", 0.1667, 1.0, 0.4597], ["Si", 0.3333, 0.3333, 0.4597], ["Si", 0.5, 0.6667, 0.4597], ["Si", 0.5, 0.1667, 0.4597], ["Si", 0.6667, 0.5, 0.4597], ["Si", 0.8333, 0.8333, 0.4597], ["Si", 0.6667, 1.0, 0.4597], ["Si", 0.8333, 0.3333, 0.4597], ["Si", 0.0, 0.6667, 0.4597], ["Si", 0.0, 0.1667, 0.4597], ["C", 0.1667, 0.6667, 0.4467], ["C", 0.3333, 0.0, 0.4467], ["C", 0.1667, 0.1667, 0.4467], ["C", 0.3333, 0.5, 0.4467], ["C", 0.5, 0.8333, 0.4467], ["C", 0.5, 0.3333, 0.4467], ["C", 0.6667, 0.6667, 0.4467], ["C", 0.8333, 0.0, 0.4467], ["C", 0.6667, 0.1667, 0.4467], ["C", 0.8333, 0.5, 0.4467], ["C", 0.0, 0.8333, 0.4467], ["C", 0.0, 0.3333, 0.4467], ["Si", 0.1667, 0.6667, 0.4079], ["Si", 0.3333, 0.0, 0.4079], ["Si", 0.1667, 0.1667, 0.4079], ["Si", 0.3333, 0.5, 0.4079], ["Si", 0.5, 0.8333, 0.4079], ["Si", 0.5, 0.3333, 0.4079], ["Si", 0.6667, 0.6667, 0.4079], ["Si", 0.8333, 0.0, 0.4079], ["Si", 0.6667, 0.1667, 0.4079], ["Si", 0.8333, 0.5, 0.4079], ["Si", 0.0, 0.8333, 0.4079], ["Si", 0.0, 0.3333, 0.4079], ["C", 1.0, 0.5, 0.3951], ["C", 0.1667, 0.8333, 0.3951], ["C", 0.0, 0.0, 0.3951], ["C", 0.1667, 0.3333, 0.3951], ["C", 0.3333, 0.6667, 0.3951], ["C", 0.3333, 0.1667, 0.3951], ["C", 0.5, 0.5, 0.3951], ["C", 0.6667, 0.8333, 0.3951], ["C", 0.5, 1.0, 0.3951], ["C", 0.6667, 0.3333, 0.3951], ["C", 0.8333, 0.6667, 0.3951], ["C", 0.8333, 0.1667, 0.3951], ["Si", 1.0, 0.5, 0.3562], ["Si", 0.1667, 0.8333, 0.3562], ["Si", 0.0, 0.0, 0.3562], ["Si", 0.1667, 0.3333, 0.3562], ["Si", 0.3333, 0.6667, 0.3562], ["Si", 0.3333, 0.1667, 0.3562], ["Si", 0.5, 0.5, 0.3562], ["Si", 0.6667, 0.8333, 0.3562], ["Si", 0.5, 1.0, 0.3562], ["Si", 0.6667, 0.3333, 0.3562], ["Si", 0.8333, 0.6667, 0.3562], ["Si", 0.8333, 0.1667, 0.3562], ["C", 0.1667, 0.6667, 0.3432], ["C", 0.3333, 0.0, 0.3432], ["C", 0.1667, 0.1667, 0.3432], ["C", 0.3333, 0.5, 0.3432], ["C", 0.5, 0.8333, 0.3432], ["C", 0.5, 0.3333, 0.3432], ["C", 0.6667, 0.6667, 0.3432], ["C", 0.8333, 0.0, 0.3432], ["C", 0.6667, 0.1667, 0.3432], ["C", 0.8333, 0.5, 0.3432], ["C", 0.0, 0.8333, 0.3432], ["C", 0.0, 0.3333, 0.3432], ["H", 0.1667, 0.6667, 0.3212], ["H", 0.3333, 0.0, 0.3212], ["H", 0.1667, 0.1667, 0.3212], ["H", 0.3333, 0.5, 0.3212], ["H", 0.5, 0.8333, 0.3212], ["H", 0.5, 0.3333, 0.3212], ["H", 0.6667, 0.6667, 0.3212], ["H", 0.8333, 0.0, 0.3212], ["H", 0.6667, 0.1667, 0.3212], ["H", 0.8333, 0.5, 0.3212], ["H", 0.0, 0.8333, 0.3212], ["H", 0.0, 0.3333, 0.3212], ["Si", 0.001, 0.5002, 0.9982], ["Si", 0.1658, 0.8359, 0.9986], ["Si", 0.9954, 0.9957, 0.0002], ["Si", 0.1613, 0.3281, 0.9996], ["Si", 0.3327, 0.6704, 0.0083], ["Si", 0.331, 0.1656, 0.0091], ["Si", 0.4984, 0.5037, 0.998], ["Si", 0.6621, 0.8338, 0.9982], ["Si", 0.4985, 0.0064, 0.998], ["Si", 0.6684, 0.3334, 0.9983], ["Si", 0.8317, 0.6663, 0.9973], ["Si", 0.8341, 0.1661, 0.9982], ["C", 0.1647, 0.6685, 0.013], ["C", 0.3318, 0.9994, 0.0137], ["C", 0.1633, 0.1649, 0.0139], ["C", 0.33, 0.4992, 0.0123], ["C", 0.4988, 0.8383, 0.013], ["C", 0.4994, 0.3355, 0.0121], ["C", 0.6647, 0.667, 0.0116], ["C", 0.8305, 0.999, 0.0124], ["C", 0.6678, 0.1674, 0.0119], ["C", 0.8336, 0.5007, 0.0116], ["C", 0.9983, 0.8316, 0.0124], ["C", 0.999, 0.3329, 0.0124], ["Si", 0.1649, 0.6667, 0.0522], ["Si", 0.333, 0.9991, 0.0525], ["Si", 0.1647, 0.1657, 0.0528], ["Si", 0.3327, 0.4996, 0.0521], ["Si", 0.5011, 0.8354, 0.0521], ["Si", 0.5015, 0.3347, 0.052], ["Si", 0.6671, 0.6671, 0.0506], ["Si", 0.8323, 0.9991, 0.051], ["Si", 0.6678, 0.167, 0.0508], ["Si", 0.8336, 0.4997, 0.0506], ["Si", 0.9988, 0.8323, 0.051], ["Si", 0.9988, 0.3329, 0.0511], ["C", 0.1667, 0.5, 0.0646], ["C", 0.3333, 0.8333, 0.0646], ["C", 0.1667, 1.0, 0.0646], ["C", 0.3333, 0.3333, 0.0646], ["C", 0.5, 0.6667, 0.0646], ["C", 0.5, 0.1667, 0.0646], ["C", 0.6667, 0.5, 0.0646], ["C", 0.8333, 0.8333, 0.0646], ["C", 0.6667, 1.0, 0.0646], ["C", 0.8333, 0.3333, 0.0646], ["C", 0.0, 0.6667, 0.0646], ["C", 0.0, 0.1667, 0.0646], ["Si", 0.1667, 0.5, 0.1035], ["Si", 0.3333, 0.8333, 0.1035], ["Si", 0.1667, 1.0, 0.1035], ["Si", 0.3333, 0.3333, 0.1035], ["Si", 0.5, 0.6667, 0.1035], ["Si", 0.5, 0.1667, 0.1035], ["Si", 0.6667, 0.5, 0.1035], ["Si", 0.8333, 0.8333, 0.1035], ["Si", 0.6667, 1.0, 0.1035], ["Si", 0.8333, 0.3333, 0.1035], ["Si", 0.0, 0.6667, 0.1035], ["Si", 0.0, 0.1667, 0.1035], ["C", 0.1667, 0.6667, 0.1164], ["C", 0.3333, 0.0, 0.1164], ["C", 0.1667, 0.1667, 0.1164], ["C", 0.3333, 0.5, 0.1164], ["C", 0.5, 0.8333, 0.1164], ["C", 0.5, 0.3333, 0.1164], ["C", 0.6667, 0.6667, 0.1164], ["C", 0.8333, 0.0, 0.1164], ["C", 0.6667, 0.1667, 0.1164], ["C", 0.8333, 0.5, 0.1164], ["C", 0.0, 0.8333, 0.1164], ["C", 0.0, 0.3333, 0.1164], ["Si", 0.1667, 0.6667, 0.1552], ["Si", 0.3333, 0.0, 0.1552], ["Si", 0.1667, 0.1667, 0.1552], ["Si", 0.3333, 0.5, 0.1552], ["Si", 0.5, 0.8333, 0.1552], ["Si", 0.5, 0.3333, 0.1552], ["Si", 0.6667, 0.6667, 0.1552], ["Si", 0.8333, 0.0, 0.1552], ["Si", 0.6667, 0.1667, 0.1552], ["Si", 0.8333, 0.5, 0.1552], ["Si", 0.0, 0.8333, 0.1552], ["Si", 0.0, 0.3333, 0.1552], ["C", 1.0, 0.5, 0.1681], ["C", 0.1667, 0.8333, 0.1681], ["C", 0.0, 0.0, 0.1681], ["C", 0.1667, 0.3333, 0.1681], ["C", 0.3333, 0.6667, 0.1681], ["C", 0.3333, 0.1667, 0.1681], ["C", 0.5, 0.5, 0.1681], ["C", 0.6667, 0.8333, 0.1681], ["C", 0.5, 1.0, 0.1681], ["C", 0.6667, 0.3333, 0.1681], ["C", 0.8333, 0.6667, 0.1681], ["C", 0.8333, 0.1667, 0.1681], ["Si", 1.0, 0.5, 0.207], ["Si", 0.1667, 0.8333, 0.207], ["Si", 0.0, 0.0, 0.207], ["Si", 0.1667, 0.3333, 0.207], ["Si", 0.3333, 0.6667, 0.207], ["Si", 0.3333, 0.1667, 0.207], ["Si", 0.5, 0.5, 0.207], ["Si", 0.6667, 0.8333, 0.207], ["Si", 0.5, 1.0, 0.207], ["Si", 0.6667, 0.3333, 0.207], ["Si", 0.8333, 0.6667, 0.207], ["Si", 0.8333, 0.1667, 0.207], ["C", 0.1667, 0.6667, 0.2199], ["C", 0.3333, 0.0, 0.2199], ["C", 0.1667, 0.1667, 0.2199], ["C", 0.3333, 0.5, 0.2199], ["C", 0.5, 0.8333, 0.2199], ["C", 0.5, 0.3333, 0.2199], ["C", 0.6667, 0.6667, 0.2199], ["C", 0.8333, 0.0, 0.2199], ["C", 0.6667, 0.1667, 0.2199], ["C", 0.8333, 0.5, 0.2199], ["C", 0.0, 0.8333, 0.2199], ["C", 0.0, 0.3333, 0.2199], ["H", 0.1667, 0.6667, 0.2419], ["H", 0.3333, 0.0, 0.2419], ["H", 0.1667, 0.1667, 0.2419], ["H", 0.3333, 0.5, 0.2419], ["H", 0.5, 0.8333, 0.2419], ["H", 0.5, 0.3333, 0.2419], ["H", 0.6667, 0.6667, 0.2419], ["H", 0.8333, 0.0, 0.2419], ["H", 0.6667, 0.1667, 0.2419], ["H", 0.8333, 0.5, 0.2419], ["H", 0.0, 0.8333, 0.2419], ["H", 0.0, 0.3333, 0.2419], ["O", 0.1056, 0.2943, 0.5958], ["Ta", 0.3757, 0.0662, 0.7698], ["Ba", 0.1843, 0.0244, 0.6943], ["O", 0.7223, 0.1584, 0.7342], ["O", 0.8628, 0.6956, 0.8041], ["O", 0.5594, 0.0569, 0.6658], ["O", 0.2013, 0.6517, 0.745], ["O", 0.8504, 0.1688, 0.9645], ["O", 0.6534, 0.0016, 0.8588], ["Ba", 0.4078, 0.2433, 0.9416], ["O", 0.2574, 0.5686, 0.8154], ["O", 0.1786, 0.8426, 0.966], ["Ta", 0.997, 0.1503, 0.9387], ["Ta", 0.0894, 0.6539, 0.716], ["Ba", 0.5001, 0.9065, 0.7065], ["Ba", 0.0926, 0.6475, 0.7949], ["O", 0.4015, 0.3147, 0.8506], ["Ba", 0.1672, 0.2555, 0.8764], ["O", 0.6991, 0.8363, 0.8145], ["O", 0.9694, 0.1176, 0.837], ["O", 0.3545, 0.995, 0.7348], ["O", 0.0044, 0.0083, 0.9672], ["O", 0.814, 0.9651, 0.6454], ["Ta", 0.7799, 0.2256, 0.7696], ["O", 0.0101, 0.8641, 0.6492], ["Ba", 0.8346, 0.4037, 0.9283], ["O", 0.5301, 0.5048, 0.5972], ["O", 0.8399, 0.6691, 0.5979], ["Ba", 0.6948, 0.5217, 0.7562], ["O", 0.9388, 0.1944, 0.772], ["Ba", 0.3025, 0.3921, 0.6276], ["O", 0.5422, 0.5296, 0.7987], ["Ba", 0.3691, 0.0563, 0.6288], ["O", 0.0339, 0.3136, 0.9164], ["O", 0.7145, 0.1236, 0.8064], ["Ba", 0.0461, 0.2793, 0.7217], ["O", 0.964, 0.7174, 0.7284], ["Ba", 0.4606, 0.7049, 0.7727], ["O", 0.9863, 0.0225, 0.7164], ["Ba", 0.8174, 0.2186, 0.6183], ["Ba", 0.7849, 0.7817, 0.6941], ["O", 0.874, 0.4235, 0.7691], ["Ba", 0.2407, 0.3336, 0.8031], ["O", 0.425, 0.7441, 0.9067], ["O", 0.4771, 0.4939, 0.9652], ["Ba", 0.0236, 0.8402, 0.9307], ["O", 0.5693, 0.2173, 0.7762], ["O", 0.3296, 0.6512, 0.6002], ["Ba", 0.5274, 0.8141, 0.6338], ["Ta", 0.4186, 0.4795, 0.7048], ["O", 0.2681, 0.3216, 0.6867], ["O", 0.5349, 0.0139, 0.598], ["O", 0.6983, 0.8401, 0.5967], ["O", 0.6227, 0.6388, 0.8591], ["O", 0.3416, 0.9282, 0.7965], ["O", 0.6755, 0.7559, 0.7439], ["Ba", 0.5272, 0.1626, 0.8369], ["O", 0.2411, 0.1238, 0.7746], ["O", 0.9924, 0.9864, 0.5965], ["Ta", 0.6898, 0.6114, 0.8243], ["O", 0.182, 0.8436, 0.5979], ["Ba", 0.6021, 0.9918, 0.9241], ["O", 0.6567, 0.3319, 0.9654], ["O", 0.4847, 0.0169, 0.9657], ["O", 0.6367, 0.8354, 0.966], ["O", 0.4353, 0.4376, 0.9027], ["O", 0.6663, 0.3406, 0.5963], ["O", 0.7079, 0.6679, 0.6415], ["O", 0.1612, 0.3065, 0.9666], ["O", 0.9808, 0.4717, 0.5963], ["Ta", 0.5667, 0.4251, 0.8784], ["O", 0.3289, 0.1984, 0.5961], ["Ba", 0.646, 0.6844, 0.9277], ["O", 0.9834, 0.471, 0.7004], ["Ba", 0.2644, 0.5553, 0.9402], ["O", 0.2094, 0.7786, 0.6887], ["O", 0.3452, 0.4651, 0.7399], ["O", 0.6912, 0.4499, 0.8401], ["Ba", 0.4335, 0.7155, 0.8569], ["Ba", 0.0776, 0.6545, 0.6335], ["O", 0.8518, 0.9957, 0.9194], ["Ta", 0.7729, 0.0208, 0.83], ["O", 0.7426, 0.5444, 0.8986], ["Ba", 0.6892, 0.3106, 0.6865], ["O", 0.0239, 0.5115, 0.9655], ["O", 0.4661, 0.6519, 0.6866], ["O", 0.8105, 0.4571, 0.6436], ["O", 0.52, 0.355, 0.6462], ["Ba", 0.9234, 0.9273, 0.7653], ["O", 0.1467, 0.1257, 0.9204], ["Ta", 0.8692, 0.8552, 0.6245], ["Ta", 0.6707, 0.4842, 0.6242], ["O", 0.5842, 0.4636, 0.7078], ["O", 0.8329, 0.671, 0.9642], ["O", 0.5568, 0.252, 0.8912]]}, "definitions": "The barrier for holes is the channel's valence edge less the insulator's, and that for electrons is the insulator's conduction edge less the channel's. By our own rule, the glass's valence edge passes over one filled level for every 20 anions, which in oxides usually puts it 0.2 to 0.7 eV under the highest, and with nitrogen can put it further. Its conduction edge passes over up to as many empty levels that are spread over fewer than ten atoms.", "run_times": ["r²SCAN and HSE06 on the channel's crystal (8 atoms): 8 s on 16 vCPUs (Intel Xeon).", "melt, quench and vibrations of the glass with PET-MAD, 6 runs (98 atoms): 1,213 to 2,174 s each on 4 vCPUs (AMD EPYC, Intel Xeon).", "r²SCAN relaxation of the glass in the DFT code, 6 runs (98 atoms): 298 to 1,382 s each on 16 vCPUs (Intel Xeon).", "levels of the glass in the DFT code, once with HSE06 and twice with dielectric-dependent PBE0, 6 runs (98 atoms): 363 to 659 s each on 16 vCPUs (AMD EPYC, Intel Xeon).", "melt and quench of the insulator on the channel with PET-MAD, 10 runs (263 atoms): 556 to 2,105 s each on 16 vCPUs (AMD EPYC, Intel Xeon).", "r²SCAN relaxation of the stack in the DFT code, 10 runs (359 atoms): 225 to 705 s each on 16 vCPUs (Intel Xeon)."]}